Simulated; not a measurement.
{"formula": "Ba2AgMoO6", "space_group": "C2/m", "property": "surface energy and work function", "of": {"face": "(0 0 1)", "terminations": ["Ag, with O at 1.05 Å beneath it as cut", "O, with Ba at 0.15 Å beneath it as cut"]}, "method": {"name": "r²SCAN on a slab", "program": "dft", "known_error": "In our r²SCAN tests on four faces of Fe and Ni, work functions were 0.25 to 1.0 eV too low, and Fe's mean surface energy matched measurement; other magnets' are untested."}, "notes": ["The slab was started in the crystal's magnetic order, and no other was tried at the face.", "The surface stress is rough: in our test on one face of a metal, it went from 0.8 to 1.9 N/m with the mesh and the thickness.", "The moments are sizes, for each element's outermost atoms, however deep those lie. Each is within a sphere whose radius is about 0.4 of its atom's shortest bond, so a change in that bond at the face changes the value by that alone.", "The cut breaks 20.1 Ba–O (2.75 to 3.07 Å) and 10.0 Ag–O (2.11 to 2.35 Å) bonds per nm², for the two new faces together.", "The slab's two sides differ, so its energy and stress are their means, and any pair of numbers is in the order of the terminations.", "The slab is bare and stoichiometric. A learned potential (PET-OMat) chose its cut and starting positions, from which r²SCAN relaxed it, with its middle held. A reconstruction may have been missed, and no other thickness was tried.", "The remaining notes are on the crystal's structure and ground state.", "r²SCAN can choose the wrong magnetic order, or give one to a crystal that really has none."], "caution": "Some of these results are doubtful; see the notes after them.", "structure": {"cell": {"a": 10.015, "b": 5.966, "c": 6.039, "beta": 126.84}, "sites": [["Ag", "2a", 0, 0, 0], ["Ba", "4i", 0.2503, 0, 0.7514], ["Mo", "2d", 0, 0.5, 0.5], ["O", "4i", 0.2613, 0, 0.2173], ["O", "8j", 0.0226, 0.2743, 0.3005]], "relaxed_in": "r²SCAN", "starting_structure": "a calculated one from the Alexandria database", "slab": {"atoms": 60, "thickness_A": 14.5, "surface_cell": {"a": 5.97, "b": 10.02, "gamma": 90.0}}}, "values": {"mean_surface_energy_J_per_m2": 0.68, "work_function_eV": null, "mean_tensile_surface_stress_averaged_over_directions_N_per_m": 0.1, "outer_atoms_move_out_from_slab_middle_A": [{"Ag": -0.14}, {"O": -0.15}], "moment_within_spheres_of_topmost_atoms_μB": [{"Ag": 0.01}, {"Ag": 0.01}], "their_moment_within_spheres_in_the_crystal_μB": [{"Ag": 0.35}, {"Ag": 0.35}]}, "ground_state": {"method": "r²SCAN", "program": "dft", "energy_above_hull_meV_per_atom": 66, "magnetic_order": "antiferromagnetic"}, "notes_on_the_results": {"notes": ["The crystal has next to no gap, but the slab has one of 0.29 eV, and its Fermi level is taken at the middle of that. So its levels are unreliable, and aren't given as values.", "Relaxed in a learned potential, the crystal itself gains a little by distorting, which may have lowered this surface energy by up to 0.03 J/m².", "Another cut of this face gives 0.69 J/m².", "The remaining notes are on the crystal's structure and ground state.", "Against the structure on which the magnetic orders were first compared, the lowest one's relaxation strains the crystal by up to 1.7% and shifts atoms by up to 0.04 Å.", "Without a U, the gap in r²SCAN of a compound with moments on an open d shell can be several times too narrow."]}, "run_times": {"this_property": ["The learned potential PET-OMat, first guess at the structure, which DFT may not use (20 atoms): 8 s on 4 vCPUs (Intel Xeon).", "The learned potential PET-OMat, screening and relaxations of candidate slabs, 4 runs: from 1.8 min (at most 96 atoms, 1 face) to 8.5 min (at most 200 atoms, 2 faces) on 16 vCPUs, summing to 18 min.", "r²SCAN relaxation in a fixed cell, 6 runs (spin-polarised, cell with vacuum): from 3.1 min (60 atoms, 28 k-points, 8 steps) to 17 min (60 atoms, 28 k-points, 16 steps) on 16 vCPUs, summing to 53 min.", "r²SCAN single point, 10 runs (spin-polarised): from 43 s (20 atoms, 700 k-points) to 10 min (60 atoms, 60 k-points, cell with vacuum) on 16 vCPUs, summing to 60 min.", "r²SCAN single point with band energies, 6 runs (spin-polarised, cell with vacuum): from 3.5 min (40 atoms, 100 k-points, bands at 24 k-points) to 26 min (80 atoms, 60 k-points, bands at 22 k-points) on 16 vCPUs, summing to 70 min.", "Together these used 54 vCPU-hours.", "These runs were for 6 cuts of its faces together."]}}